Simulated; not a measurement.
{"reaction": "[Ru(C₂H₈N₂)(H₂O)₄]³⁺ + e⁻ ⇌ [Ru(C₂H₈N₂)(H₂O)₄]²⁺", "what": "Reduction of Ru(III) with 1 × ethylenediamine, at a net charge of +3, to Ru(II), with no proton", "ligand": {"name": "ethylenediamine", "as_a_neutral_molecule": "C₂H₈N₂", "SMILES_without_its_movable_protons,_and_with_its_donors_numbered": "[NH2:1]CC[NH2:2]"}, "about": "An equilibrium in water at 25 °C and infinite dilution, of the sort that decides what wet etches, cleans and polishes dissolve and keep in solution. A complex here has one central atom, and is given in its lowest form found, with whatever number of bound waters that has. Ions and ligands are crossed to fill series, so many of these species would really precipitate, polymerise or react further, or form too slowly to be seen, and none of that is considered.", "series": ["Reduction of M(III) with 1 × ethylenediamine, at a net charge of +3, to M(II), with no proton", "Reduction of Ru(III) with 1 × L, at a net charge of +3, to Ru(II), with no proton", "Reduction of Ru(III) with n × ethylenediamine, at a net charge of +3, to Ru(II), with no proton", "Reduction of Ru(III) with 1 × ethylenediamine, at a net charge of q, to Ru(II), with no proton"], "method": {"solvent": "There are two models of the water, both inside a continuum. The fuller one gives each solute 12 explicit outer waters, beyond any that are bound to its centre. The other has no outer waters. The continuum has no hydrogen bonds, and hydrates small or highly charged ions too weakly, so without outer waters a reaction that neutralises charge is often too favourable by many powers of ten.", "structures": "The learned potential OrbMol-v2, with a cheap continuum and corrections from DFT, searched the number of bound waters, the donors, the protons' places, the shape and the conformation. The lowest forms were then relaxed in B3LYP-D4 by PySCF, in C-PCM water with SMD's radii, with def2-SVP on H to F, def2-TZVP on heavier atoms (less the main groups' f functions), and diffuse functions on N, chalcogens and halogens. They were ranked by their free energy in ωB97M-V, the main method, less 8 kJ/mol for each bound water, which is our estimate of its gain from outer waters. The lowest was given outer waters, as were any close second and any likely form with one or two more bound waters, which may last only among outer ones. The lowest of those was then taken, by that method and the potential's vibrations, or by DFT's own where those were in doubt. It's used in every method. The model with no outer waters uses the form from which that cluster was begun, which needn't be its own lowest. Except under its clusters, a species is described below as it is with no outer waters.", "outer_waters": "The learned potential searched about 250 arrangements of the outer waters on that form, and B3LYP-D4 relaxed the whole of the likeliest cluster in which the solute keeps its protons and ligands. Its vibrations are from one-sided differences of DFT's forces, less the potential's estimate of their anharmonic error. A solute X has the chemical potential of X(H₂O)₁₂, less that of (H₂O)₁₂ at a twelfth of the liquid's concentration. One minimum so stands for the liquid's many arrangements. Bound waters may come off as it relaxes, which leaves more than 12 outer ones, and those further ones are subtracted at water's own chemical potential. The solute's conformation isn't searched again among the waters, so it may keep an inner hydrogen bond that they would really open. A free ligand, or an ion with only water's ligands, usually has the mean of two or three independent searches. Any CCSD(T) value with outer waters is ωB97M-V's, plus what CCSD(T) changes in the reaction without them, in which each proton is for this counted as H₃O⁺ less H₂O. There is none if a species has another form among the waters.", "free_energies": "All methods share the terms for nuclear motion: a rigid rotor with B3LYP-D4's unscaled harmonic vibrations, from differences of its forces, with Grimme's free-rotor entropy for modes under about 100 cm⁻¹. Small imaginary wavenumbers, which waters' nearly free turns often give, count as real. The terms include the spin's multiplicity and the symmetry number, which for a complex and its clusters is that of its donors on the nearest ideal polyhedron, halved if it's chiral and its ligand isn't. A linear complex has the whole molecule's, if that is larger. Other forms, conformers and orbital degeneracy aren't counted. Solutes are at 1 mol/L, and water is the pure liquid.", "energies": "Final energies are single points by PySCF, in the def2-TZVPD basis with density fitting, in SMD's continuum of water at 25 °C, with SMD18's radii for Br and I and at least 2 Å for each metal. Elements past Kr have def2's scalar-relativistic core potentials, and there is no other relativity, no spin–orbit coupling and no counterpoise correction. The second continuum is C-PCM, with 1.2 times the van der Waals radii (1.32 Å for H, and at least 2.4 Å for metals) and no surface tensions. The values in a vacuum are on the same structures. There most ions with two or more negative charges don't bind their last electrons, which only the basis holds in. Open shells are unrestricted. Several fillings of the centre's open shell were tried where its levels lie close. ", "water": "With outer waters, a water molecule's chemical potential is the step from (H₂O)₁₂ to (H₂O)₁₃, by the means of about 16 searches of each. Without them, it's that of one molecule in the continuum, at 55.34 mol/L.", "protons": "With outer waters, the proton's chemical potential is calculated, as the step from (H₂O)₁₂ to H⁺(H₂O)₁₂. Without them it isn't calculated: its hydration free energy is −1112.5 kJ/mol, which Tissandier and colleagues derived from measurements (as given by Kelly, Cramer and Truhlar, J. Phys. Chem. B 111, 408).", "electrons": "The electron is at the standard hydrogen electrode, with H₂ gas at 1 bar calculated in the same method.", "properties": "Charges, spins and Wiberg's bond orders are of ωB97M-V's orbitals in SMD, in intrinsic atomic orbitals that are built on the free atoms' Hartree–Fock orbitals. The frontier levels are that calculation's too, where the lowest empty one is often a diffuse state, and the dipole is about the centre of mass.", "tests": "Of 464 species that were searched again with twice the starts, 13 came out over 14 kJ/mol lower with outer waters, which is 2.5 powers of ten in a constant, and 13 as much higher. The largest fall was 25 kJ/mol. Of 925 searches of outer waters on ions that had several, 1 ended over 25 kJ/mol above their middle one, or the lower of two. Such a stray is left out, but wouldn't be noticed in a complex with a ligand, which nearly always has only one. In 189 reactions with no outer waters, ωB97M-V/def2-QZVPPD was 2.9 kJ/mol from the main method on average (4.2% of their free energies' mean size). In 189 reactions with no outer waters, ωB97M-V by Psi4 was 0.9 kJ/mol from the main method on average (1.3% of their free energies' mean size).", "runs": "The runs below include those on rival forms, whose warnings needn't apply to the forms that are used."}, "results": [{"model": "with 12 outer waters", "equation": "[Ru(C₂H₈N₂)(H₂O)₄]³⁺ + e⁻ ⇌ [Ru(C₂H₈N₂)(H₂O)₄]²⁺", "known_error": "Against 76 potentials that were measured, or follow from measured constants, ωB97M-V's values with 12 outer waters were 0.20 V off on average (34% of their mean size), with a mean error of +0.12. The other methods' average misses were: PBE0-D3(BJ) 0.19, r²SCAN-D4 0.31, CCSD(T) 0.08 (on 12). Between like-charged cases that differ only in the ion or the ligand, the 104 changes were off by 35% of their measured mean size, and 96% of the 83 of 0.2 V or more had the right sign. Within one oxidation state, the 46 changes were off by 14% of their measured mean size, and 100% of the 35 of 0.2 V or more had the right sign. The check of ωB97M-V, whose marks were 0.3 V, 50% and 85%, was passed. For the 11 with this case's charges, the mean error was +0.10, with a standard deviation of 0.11. For the 5 with this ion, the mean error was +0.05, with a standard deviation of 0.07. Too few have this ligand to give an error for those.", "scatter": "Independent searches of one solute's outer waters scatter by about 6 kJ/mol, which here is a standard deviation of about 0.08 in the value.", "standard potential against the hydrogen electrode, in V": {"ωB97M-V": 0.14, "PBE0-D3(BJ)": 0.03, "r²SCAN-D4": -0.34}, "agreement": "The 3 methods differ in sign, and span 0.48, or 343% of ωB97M-V's value. They share the structures and the model of the water, whose errors aren't in that spread."}, {"model": "with no outer waters", "equation": "[Ru(C₂H₈N₂)(H₂O)₄]³⁺ + e⁻ ⇌ [Ru(C₂H₈N₂)(H₂O)₄]²⁺", "known_error": "Against 76 potentials that were measured, or follow from measured constants, ωB97M-V's values with no outer waters were 0.47 V off on average (83% of their mean size), with a mean error of +0.43. The other methods' average misses were: PBE0-D3(BJ) 0.36, r²SCAN-D4 0.27, LC-ωPBE-D3(BJ) 0.44, CCSD(T) 0.29 (on 12). Between like-charged cases that differ only in the ion or the ligand, the 104 changes were off by 29% of their measured mean size, and 99% of the 83 of 0.2 V or more had the right sign. Within one oxidation state, the 46 changes were off by 18% of their measured mean size, and 100% of the 35 of 0.2 V or more had the right sign. The check of ωB97M-V, whose marks were 0.3 V, 50% and 85%, was missed. For the 11 with this case's charges, the mean error was +0.71, with a standard deviation of 0.29. For the 5 with this ion, the mean error was +0.47, with a standard deviation of 0.24. Too few have this ligand to give an error for those.", "standard potential against the hydrogen electrode, in V": {"ωB97M-V": 0.75, "PBE0-D3(BJ)": 0.44, "r²SCAN-D4": 0.18, "LC-ωPBE-D3(BJ)": 0.44}, "agreement": "The 4 methods agree in sign, and span 0.57, or 76% of ωB97M-V's value. They share the structures and the model of the water, whose errors aren't in that spread.", "in_another_continuum": {"ωB97M-V in C-PCM": 1.27}}], "free_energy's_parts_kJ_per_mol, with H₂ as the reductant": {"ωB97M-V energy in a vacuum": 47.9, "ωB97M-V SMD solvation": 1019.2, "the protons' cited hydration": -1112.5, "B3LYP-D4 nuclear motion, with spin and symmetry": -27.2, "total with no outer waters": -72.7, "ωB97M-V change to the model with outer waters": 59.5, "total with 12 outer waters": -13.3}, "species": [{"species": "[Ru(C₂H₈N₂)(H₂O)₄]³⁺", "spin": "doublet", "spins_tried": ["doublet"], "ωB97M-V_⟨S²⟩": 0.754, "coordination_number": 6, "shape": "octahedral", "opposite_each_other": ["H₂O and H₂O", "H₂O and amine N of C₂H₈N₂", "H₂O and amine N of C₂H₈N₂"], "bonds_to_the_centre": [{"donor": "amine N of C₂H₈N₂", "B3LYP-D4_lengths_Å": [2.069, 2.072], "ωB97M-V_bond_orders": [0.51, 0.51]}, {"donor": "H₂O", "B3LYP-D4_lengths_Å": [2.029, 2.03, 2.119, 2.127], "ωB97M-V_bond_orders": [0.41, 0.41, 0.29, 0.29]}], "ωB97M-V_charges_e": {"Ru": 1.34, "C₂H₈N₂": 0.74, "H₂O, on average": 0.23}, "ωB97M-V_spin_on_the_centre": 0.96, "most_positive_proton": {"on": "O", "ωB97M-V_charge_e": 0.458, "B3LYP-D4_bond_length_Å": 0.974}, "ωB97M-V_levels_eV": {"highest filled": -10.53, "lowest empty": -1.509}, "ωB97M-V_dipole_D": 2.94, "ωB97M-V_SMD_solvation_energy_kJ_per_mol": -1859.4, "B3LYP-D4_zero_point_energy_kJ_per_mol": 578.3, "symmetry_number": 2, "searched": {"relaxations by the learned potential": 704, "constitutions ranked by DFT": 25, "forms that DFT began to relax": 17}, "other_forms": [{"form": "[Ru(C₂H₉N₂)(OH)(H₂O)₄]³⁺", "spin": "doublet", "shape": "octahedral", "donors": {"amine N of C₂H₉N₂": 1, "H₂O": 4, "OH": 1}, "the_ligands'_movable_protons_are_on": {"amine N": 1}, "free_energy_above_it_with_no_outer_waters_kJ_per_mol": {"ωB97M-V": 31.2, "PBE0-D3(BJ)": 29.8, "r²SCAN-D4": 20.4, "LC-ωPBE-D3(BJ)": 36.5}}], "B3LYP-D4_harmonic_wavenumbers_cm⁻¹": "37i 119 120 135 151 160 176 178 214 221 235 240 292 308 337 356 378 399 410 456 480 503 512 524 541 571 716 751 774 810 822 864 895 898 1005 1008 1071 1110 1148 1205 1273 1316 1327 1379 1425 1456 1462 1571 1575 1607 1609 1621 1640 3080 3082 3141 3150 3437 3441 3501 3504 3692 3698 3717 3718 3775 3780 3789 3791", "B3LYP-D4_atoms_Å": "Ru 0.000 0.000 0.000; N -0.665 0.713 -1.825; C 0.348 1.629 -2.422; C 0.919 2.470 -1.300; N 1.367 1.540 -0.225; H -1.551 1.213 -1.678; H -0.883 -0.052 -2.474; H -0.111 2.252 -3.203; H 1.131 1.007 -2.880; H 0.145 3.124 -0.871; H 1.756 3.093 -1.644; H 1.506 2.052 0.654; H 2.284 1.142 -0.462; O 1.249 -1.296 -0.937; O -1.223 1.266 1.011; O 0.779 -0.698 1.842; O -1.475 -1.521 0.183; H 1.618 -1.122 -1.822; H 1.079 -2.251 -0.853; H -1.973 0.889 1.505; H -1.500 2.122 0.637; H 0.168 -1.212 2.399; H 1.172 -0.024 2.424; H -1.242 -2.268 0.763; H -1.780 -1.917 -0.652", "its_clusters_with_outer_waters": [{"hydrogen_bonds_given_to_the_outer_waters": 10, "hydrogen_bonds_taken_from_them": 1, "ωB97M-V_charge_on_them_e": 0.75, "B3LYP-D4_bonds_to_the_centre_Å": {"amine N of C₂H₈N₂": [2.074, 2.091], "H₂O": [2.025, 2.043, 2.064, 2.144]}, "ωB97M-V_chemical_potential_less_that_with_no_outer_waters_kJ_per_mol": -70.4}], "the_first_cluster's_B3LYP-D4_atoms_Å": "Ru 0.000 0.000 0.000; N -1.384 0.651 -1.426; C -0.775 1.735 -2.245; C 0.045 2.618 -1.323; N 0.976 1.739 -0.566; H -2.225 1.010 -0.961; H -1.706 -0.116 -2.024; H -1.554 2.314 -2.762; H -0.130 1.267 -3.002; H -0.602 3.127 -0.595; H 0.602 3.379 -1.889; H 1.371 2.213 0.258; H 1.778 1.483 -1.152; O 1.025 -1.010 -1.424; O -1.002 1.044 1.442; O 1.548 -0.542 1.382; O -1.084 -1.649 0.604; H 0.645 -1.204 -2.341; H 1.612 -1.744 -1.110; H -0.922 0.638 2.354; H -1.985 1.115 1.253; H 1.247 -1.104 2.139; H 1.951 0.291 1.762; H -0.668 -2.534 0.708; H -2.038 -1.729 0.304; O -3.556 -1.581 -0.242; H -4.165 -2.303 0.045; H -3.352 -1.745 -1.192; O 0.320 -3.945 0.886; H 1.225 -3.726 0.556; H 0.333 -4.870 1.175; O 2.552 -2.707 -0.038; H 3.471 -2.960 -0.214; H 2.578 -1.962 0.599; O 0.883 2.089 4.435; H 0.300 1.300 4.349; H 1.365 1.963 5.266; O -3.540 0.994 0.710; H -4.273 1.257 1.286; H -3.712 0.060 0.436; O -0.030 -1.423 -3.760; H 0.363 -2.164 -4.247; H -0.939 -1.723 -3.513; O -1.126 -4.352 -1.614; H -0.645 -4.209 -0.773; H -1.670 -5.138 -1.459; O -2.434 -2.221 -2.695; H -3.051 -2.555 -3.364; H -2.017 -3.028 -2.292; O 0.649 -2.311 3.234; H 0.477 -3.007 2.564; H 1.291 -2.687 3.856; O -0.772 -0.051 3.847; H -1.605 -0.196 4.322; H -0.362 -0.939 3.724; O -5.205 -3.579 0.651; H -6.109 -3.273 0.826; H -5.313 -4.306 0.018; O 2.367 1.843 2.173; H 1.894 1.995 3.032; H 3.307 1.988 2.360"}, {"species": "[Ru(C₂H₈N₂)(H₂O)₄]²⁺", "spin": "singlet", "spins_tried": ["singlet"], "coordination_number": 6, "shape": "octahedral", "opposite_each_other": ["H₂O and H₂O", "H₂O and amine N of C₂H₈N₂", "H₂O and amine N of C₂H₈N₂"], "bonds_to_the_centre": [{"donor": "amine N of C₂H₈N₂", "B3LYP-D4_lengths_Å": [2.095, 2.099], "ωB97M-V_bond_orders": [0.44, 0.44]}, {"donor": "H₂O", "B3LYP-D4_lengths_Å": [2.147, 2.149, 2.192, 2.195], "ωB97M-V_bond_orders": [0.28, 0.28, 0.24, 0.24]}], "ωB97M-V_charges_e": {"Ru": 0.82, "C₂H₈N₂": 0.54, "H₂O, on average": 0.16}, "most_positive_proton": {"on": "O", "ωB97M-V_charge_e": 0.434, "B3LYP-D4_bond_length_Å": 0.971}, "ωB97M-V_levels_eV": {"highest filled": -8.052, "lowest empty": 0.451}, "ωB97M-V_dipole_D": 2.24, "ωB97M-V_SMD_solvation_energy_kJ_per_mol": -840.2, "B3LYP-D4_zero_point_energy_kJ_per_mol": 570.4, "symmetry_number": 2, "searched": {"relaxations by the learned potential": 528, "constitutions ranked by DFT": 16, "forms that DFT began to relax": 5}, "B3LYP-D4_harmonic_wavenumbers_cm⁻¹": "50 93 97 106 109 125 130 132 136 157 176 188 211 289 317 340 360 376 382 427 487 495 502 545 549 566 628 633 682 698 734 744 889 890 990 1010 1072 1095 1108 1172 1274 1308 1329 1381 1425 1456 1465 1589 1589 1592 1592 1598 1607 3058 3063 3112 3124 3448 3448 3511 3513 3733 3736 3744 3746 3802 3806 3816 3816", "B3LYP-D4_atoms_Å": "Ru 0.000 0.000 0.000; N -0.563 0.733 -1.880; C 0.517 1.617 -2.395; C 1.034 2.458 -1.242; N 1.414 1.545 -0.131; H -1.429 1.276 -1.796; H -0.764 0.003 -2.570; H 0.158 2.254 -3.218; H 1.321 0.973 -2.785; H 0.239 3.124 -0.873; H 1.884 3.081 -1.559; H 1.516 2.084 0.734; H 2.345 1.158 -0.318; O 1.414 -1.368 -0.863; O -1.416 1.342 0.896; O 0.612 -0.731 1.977; O -1.533 -1.565 0.076; H 1.905 -1.020 -1.627; H 1.001 -2.188 -1.184; H -1.083 1.796 1.688; H -2.228 0.894 1.186; H 0.638 -0.045 2.665; H 1.500 -1.125 1.985; H -1.340 -2.263 0.723; H -1.681 -2.032 -0.762", "its_clusters_with_outer_waters": [{"hydrogen_bonds_given_to_the_outer_waters": 10, "hydrogen_bonds_taken_from_them": 4, "ωB97M-V_charge_on_them_e": 0.4, "B3LYP-D4_bonds_to_the_centre_Å": {"amine N of C₂H₈N₂": [2.095, 2.101], "H₂O": [2.156, 2.164, 2.213, 2.217]}, "ωB97M-V_chemical_potential_less_that_with_no_outer_waters_kJ_per_mol": -17.9}], "the_first_cluster's_B3LYP-D4_atoms_Å": "Ru 0.000 0.000 0.000; N -0.253 0.796 -1.922; C 0.825 1.783 -2.189; C 1.088 2.569 -0.917; N 1.329 1.616 0.198; H -1.162 1.263 -1.988; H -0.256 0.086 -2.659; H 0.553 2.459 -3.015; H 1.727 1.228 -2.483; H 0.205 3.172 -0.658; H 1.940 3.254 -1.051; H 1.213 2.114 1.085; H 2.304 1.306 0.181; O 1.576 -1.291 -0.728; O -1.604 1.246 0.721; O 0.320 -0.776 2.052; O -1.431 -1.648 -0.367; H 2.330 -0.849 -1.202; H 1.188 -1.949 -1.354; H -1.237 2.033 1.198; H -2.149 0.779 1.409; H 0.136 -0.123 2.770; H 1.250 -1.083 2.154; H -1.677 -2.105 0.473; H -0.982 -2.316 -0.937; O -1.798 -2.458 2.182; H -0.920 -2.022 2.308; H -1.740 -3.336 2.586; O -1.435 -1.741 -4.145; H -1.044 -0.992 -4.621; H -2.119 -1.345 -3.552; O -0.414 3.140 2.268; H -0.925 3.917 2.539; H -0.468 2.509 3.024; O -3.357 1.871 -1.373; H -2.785 1.748 -0.584; H -3.424 0.965 -1.742; O 0.062 -2.947 -2.238; H -0.409 -2.549 -3.018; H 0.182 -3.887 -2.434; O 2.846 -1.667 1.652; H 3.188 -2.531 1.926; H 2.473 -1.786 0.746; O 4.331 0.530 0.884; H 3.932 -0.274 1.289; H 5.248 0.554 1.196; O -0.664 0.974 3.912; H -0.563 0.849 4.867; H -1.575 0.663 3.682; O -3.225 -0.806 -2.250; H -4.048 -1.318 -2.241; H -2.695 -1.139 -1.485; O -2.916 0.014 2.724; H -2.754 -0.949 2.626; H -3.887 0.141 2.848; O 3.780 -0.098 -1.726; H 4.422 -0.738 -2.069; H 4.118 0.153 -0.831; O -5.618 0.398 3.038; H -5.985 0.941 2.322; H -5.844 0.881 3.849"}], "run_times": ["a search by a learned potential (OrbMol-v2, with a cheap continuum), with single points by B3LYP-D4 in C-PCM water in PySCF, 4 runs (3 to 28 atoms): 18 to 581 s each on 8 vCPUs (AMD EPYC, Intel Xeon).", "relaxation of the likeliest forms by B3LYP-D4 in C-PCM water, in PySCF, 2 runs (28 atoms): 1,850 to 1,923 s each on 16 vCPUs (AMD EPYC).", "a search by a learned potential (OrbMol-v2, with a cheap continuum), with single points and forces by B3LYP-D4 in C-PCM water in PySCF, 4 runs (28 to 31 atoms): 240 to 636 s each on 8 vCPUs (AMD EPYC, Intel Xeon).", "relaxation of the likeliest forms by B3LYP-D4 in C-PCM water, in PySCF (3 atoms): 17 s on 4 vCPUs (AMD EPYC).", "vibrations by B3LYP-D4 in C-PCM water, in PySCF, 2 runs (2 to 3 atoms): 5 to 7 s each on 4 vCPUs (AMD EPYC).", "def2-TZVPD single points in PySCF, in four functionals in SMD water, and in ωB97M-V also in C-PCM and a vacuum, 10 runs (2 to 28 atoms): 5 to 1,552 s each on 4 vCPUs (AMD EPYC, Intel Xeon).", "vibrations by B3LYP-D4 in C-PCM water, in PySCF, 3 runs (25 to 28 atoms): 764 to 1,147 s each on 16 vCPUs (AMD EPYC, Intel Xeon).", "a search of outer waters by a learned potential (OrbMol-v2, with a cheap continuum), 2 runs (61 atoms): 1,081 to 1,603 s each on 32 vCPUs (AMD EPYC).", "relaxation with outer waters by B3LYP-D4 in C-PCM water, in PySCF (61 atoms): 1,902 s on 32 vCPUs (AMD EPYC).", "vibrations with outer waters by B3LYP-D4 in C-PCM water, in PySCF, 7 runs (61 atoms): 1,902 to 6,781 s each on 32 vCPUs (AMD EPYC, Intel Xeon).", "def2-TZVPD single points in PySCF, in three functionals in SMD water, 2 runs (61 atoms): 1,041 to 1,213 s each on 32 vCPUs (AMD EPYC, Intel Xeon).", "relaxation of the likeliest forms by B3LYP-D4 in C-PCM water, in PySCF (25 atoms): 490 s on 8 vCPUs (AMD EPYC).", "relaxation with outer waters by B3LYP-D4 in C-PCM water, in PySCF (61 atoms): 1,175 s on 16 vCPUs (AMD EPYC).", "relaxation by B3LYP-D4 in C-PCM water, in PySCF (2 atoms): 17 s on 4 vCPUs (AMD EPYC)."]}